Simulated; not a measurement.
{"series": "Ions by the loss of OiPr from AlClₙ(OiPr), in the gas", "what_changes": "the number of Cl ligands, n", "about": "These values are gathered from the members' own records, and the series may have further members that aren't given here. A pair of members is compared in the methods that have both. The methods disagree on it if two put it in opposite orders, each by more than any stated margin, and it's otherwise too close to tell if one is within that margin. Signs are counted likewise. A percentage is null where the mean size is within the margin. Agreement between methods doesn't show that they're right.", "quantities": [{"quantity": "the threshold at 0 K of dissociative attachment, with the electron on what is lost, in eV", "methods_and_checks": ["A threshold is the least energy that an electron has to bring for the parts at rest, with no barrier or resonance calculated, and a negative one means that the step gives out energy. Single points in PySCF, in a triple-zeta basis with diffuse functions (quadruple zeta for CCSD(T)), on ωB97X-D3(BJ) structures, with a shared spin–orbit shift and, unless the value is vertical, zero-point energy. A member may never have been made. Each ion has the lowest form that any start reached. Other isomers weren't searched for, and may lie lower. Thresholds of attachment aren't checked against measurements."], "members": [{"member": "e⁻ + Al(OiPr) → Al + OiPr⁻", "ωB97M-V": 3.42, "PBE0-D3(BJ)": 3.24, "r²SCAN-D4": 3.21, "B2GP-PLYP-D3(BJ)": 3.36, "CCSD(T)": 3.33}, {"member": "e⁻ + AlCl(OiPr) → AlCl + OiPr⁻", "ωB97M-V": 0.93, "PBE0-D3(BJ)": 1.21, "r²SCAN-D4": 1.34, "B2GP-PLYP-D3(BJ)": 1.18, "CCSD(T)": 1.09}, {"member": "e⁻ + AlCl2(OiPr) → AlCl2 + OiPr⁻", "ωB97M-V": 3.22, "PBE0-D3(BJ)": 3.0, "r²SCAN-D4": 2.95, "B2GP-PLYP-D3(BJ)": 3.16, "CCSD(T)": 3.19}], "agreement": {"margin": 0.05, "all methods": {"on_each_member's_sign": {"agree": 3, "disagree": 0}, "on_each_pair's_order": {"agree": 3, "disagree": 0}}, "PBE0-D3(BJ) against ωB97M-V": {"on_each_member's_sign": {"agree": 3, "disagree": 0}, "on_each_pair's_order": {"agree": 3, "disagree": 0}, "mean_difference": -0.04, "mean_absolute_difference_as_percent_of_the_mean_size": 9.0, "mean_absolute_difference_in_changes_between_members_as_percent_of_their_mean_size": 20.1}, "r²SCAN-D4 against ωB97M-V": {"on_each_member's_sign": {"agree": 3, "disagree": 0}, "on_each_pair's_order": {"agree": 3, "disagree": 0}, "mean_difference": -0.0233, "mean_absolute_difference_as_percent_of_the_mean_size": 11.8, "mean_absolute_difference_in_changes_between_members_as_percent_of_their_mean_size": 27.3}, "B2GP-PLYP-D3(BJ) against ωB97M-V": {"on_each_member's_sign": {"agree": 3, "disagree": 0}, "on_each_pair's_order": {"agree": 3, "disagree": 0}, "mean_difference": 0.0433, "mean_absolute_difference_as_percent_of_the_mean_size": 4.9, "mean_absolute_difference_in_changes_between_members_as_percent_of_their_mean_size": 12.4}, "CCSD(T) against ωB97M-V": {"on_each_member's_sign": {"agree": 3, "disagree": 0}, "on_each_pair's_order": {"agree": 3, "disagree": 0}, "mean_difference": 0.0133, "mean_absolute_difference_as_percent_of_the_mean_size": 3.7, "mean_absolute_difference_in_changes_between_members_as_percent_of_their_mean_size": 10.0}}}, {"quantity": "the threshold at 0 K of dissociative ionisation, in eV", "methods_and_checks": ["A threshold is the least energy that an electron has to bring for the parts at rest, with no barrier or resonance calculated, and a negative one means that the step gives out energy. Single points in PySCF, in a triple-zeta basis with diffuse functions (quadruple zeta for CCSD(T)), on ωB97X-D3(BJ) structures, with a shared spin–orbit shift and, unless the value is vertical, zero-point energy. A member may never have been made. Each ion has the lowest form that any start reached. Other isomers weren't searched for, and may lie lower. The check that follows covers only the members that are marked as within it. On 16 measured thresholds of dissociative ionisation (of halomethanes, three hydrides and three carbonyls), ωB97M-V is off by a mean of 0.25 eV (2.1%), which passes the limit of 3% that was set beforehand, as do its trends."], "members": [{"member": "e⁻ + Al(OiPr) → Al⁺ + OiPr + 2 e⁻", "ωB97M-V": 10.8, "PBE0-D3(BJ)": 10.96, "r²SCAN-D4": 11.04, "B2GP-PLYP-D3(BJ)": 11.02, "CCSD(T)": 11.13}, {"member": "e⁻ + AlCl(OiPr) → AlCl⁺ + OiPr + 2 e⁻", "ωB97M-V": 11.95, "PBE0-D3(BJ)": 11.97, "r²SCAN-D4": 11.98, "B2GP-PLYP-D3(BJ)": 12.09, "CCSD(T)": 12.17}, {"member": "e⁻ + AlCl2(OiPr) → AlCl2⁺ + OiPr + 2 e⁻", "ωB97M-V": 12.67, "PBE0-D3(BJ)": 12.57, "r²SCAN-D4": 12.58, "B2GP-PLYP-D3(BJ)": 12.75, "CCSD(T)": 12.84}], "agreement": {"margin": 0.05, "all methods": {"on_each_member's_sign": {"agree": 3, "disagree": 0}, "on_each_pair's_order": {"agree": 3, "disagree": 0}}, "PBE0-D3(BJ) against ωB97M-V": {"on_each_member's_sign": {"agree": 3, "disagree": 0}, "on_each_pair's_order": {"agree": 3, "disagree": 0}, "mean_difference": 0.0267, "mean_absolute_difference_as_percent_of_the_mean_size": 0.8, "mean_absolute_difference_in_changes_between_members_as_percent_of_their_mean_size": 13.9}, "r²SCAN-D4 against ωB97M-V": {"on_each_member's_sign": {"agree": 3, "disagree": 0}, "on_each_pair's_order": {"agree": 3, "disagree": 0}, "mean_difference": 0.06, "mean_absolute_difference_as_percent_of_the_mean_size": 1.0, "mean_absolute_difference_in_changes_between_members_as_percent_of_their_mean_size": 17.6}, "B2GP-PLYP-D3(BJ) against ωB97M-V": {"on_each_member's_sign": {"agree": 3, "disagree": 0}, "on_each_pair's_order": {"agree": 3, "disagree": 0}, "mean_difference": 0.147, "mean_absolute_difference_as_percent_of_the_mean_size": 1.2, "mean_absolute_difference_in_changes_between_members_as_percent_of_their_mean_size": 7.5}, "CCSD(T) against ωB97M-V": {"on_each_member's_sign": {"agree": 3, "disagree": 0}, "on_each_pair's_order": {"agree": 3, "disagree": 0}, "mean_difference": 0.24, "mean_absolute_difference_as_percent_of_the_mean_size": 2.0, "mean_absolute_difference_in_changes_between_members_as_percent_of_their_mean_size": 8.6}}}, {"quantity": "the threshold at 0 K of dissociative attachment, with the electron on what remains, in eV", "methods_and_checks": ["A threshold is the least energy that an electron has to bring for the parts at rest, with no barrier or resonance calculated, and a negative one means that the step gives out energy. Single points in PySCF, in a triple-zeta basis with diffuse functions (quadruple zeta for CCSD(T)), on ωB97X-D3(BJ) structures, with a shared spin–orbit shift and, unless the value is vertical, zero-point energy. A member may never have been made. Each ion has the lowest form that any start reached. Other isomers weren't searched for, and may lie lower. Thresholds of attachment aren't checked against measurements."], "members": [{"member": "e⁻ + Al(OiPr) → Al⁻ + OiPr", "ωB97M-V": 4.82, "PBE0-D3(BJ)": 4.37, "r²SCAN-D4": 4.29, "B2GP-PLYP-D3(BJ)": 4.83, "CCSD(T)": 4.73}, {"member": "e⁻ + AlCl(OiPr) → AlCl⁻ + OiPr", "ωB97M-V": 2.65, "PBE0-D3(BJ)": 2.57, "r²SCAN-D4": 2.69, "B2GP-PLYP-D3(BJ)": 2.87, "CCSD(T)": 2.78}, {"member": "e⁻ + AlCl2(OiPr) → AlCl2⁻ + OiPr", "ωB97M-V": 2.51, "PBE0-D3(BJ)": 2.4, "r²SCAN-D4": 2.54, "B2GP-PLYP-D3(BJ)": 2.69, "CCSD(T)": 2.67}], "agreement": {"margin": 0.05, "all methods": {"on_each_member's_sign": {"agree": 3, "disagree": 0}, "on_each_pair's_order": {"agree": 3, "disagree": 0}}, "PBE0-D3(BJ) against ωB97M-V": {"on_each_member's_sign": {"agree": 3, "disagree": 0}, "on_each_pair's_order": {"agree": 3, "disagree": 0}, "mean_difference": -0.213, "mean_absolute_difference_as_percent_of_the_mean_size": 6.4, "mean_absolute_difference_in_changes_between_members_as_percent_of_their_mean_size": 16.0}, "r²SCAN-D4 against ωB97M-V": {"on_each_member's_sign": {"agree": 3, "disagree": 0}, "on_each_pair's_order": {"agree": 3, "disagree": 0}, "mean_difference": -0.153, "mean_absolute_difference_as_percent_of_the_mean_size": 6.0, "mean_absolute_difference_in_changes_between_members_as_percent_of_their_mean_size": 24.7}, "B2GP-PLYP-D3(BJ) against ωB97M-V": {"on_each_member's_sign": {"agree": 3, "disagree": 0}, "on_each_pair's_order": {"agree": 3, "disagree": 0}, "mean_difference": 0.137, "mean_absolute_difference_as_percent_of_the_mean_size": 4.1, "mean_absolute_difference_in_changes_between_members_as_percent_of_their_mean_size": 9.1}, "CCSD(T) against ωB97M-V": {"on_each_member's_sign": {"agree": 3, "disagree": 0}, "on_each_pair's_order": {"agree": 3, "disagree": 0}, "mean_difference": 0.0667, "mean_absolute_difference_as_percent_of_the_mean_size": 3.8, "mean_absolute_difference_in_changes_between_members_as_percent_of_their_mean_size": 10.8}}}]}